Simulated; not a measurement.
{"formula": "LiPd2Ge", "space_group": "Fm-3m", "property": "sound speeds, the Debye temperature, and rough estimates of the thermal conductivity", "method": {"name": "Christoffel's equation for sound, starting from the crystal as relaxed in r²SCAN+D4", "program": "dft", "run_in": "r²SCAN+D4", "by_quantity": ["Debye temperature, longitudinal speed of sound, transverse speed of sound: r²SCAN+D4, from the elastic constants"], "in_general": "The elastic constants, from strained cells in the ground state's own method, give the speeds and the Debye temperature. Cahill's model gives the conductivity of a glass, and Slack's formula a rough one for the crystal, with no scattering calculated and the anharmonicity guessed from Poisson's ratio. In our test on 51 measured crystals, with r²SCAN's elastic constants, Slack's was typically off by a factor of 2.6, either way. The ground state's own program gives the stresses. Our own scripts fit the elastic constants to them, and apply the published formulas."}, "structure": {"cell": {"a": 6.007}, "sites": [["Li", "4a", 0, 0, 0], ["Pd", "8c", 0.25, 0.25, 0.25], ["Ge", "4b", 0.5, 0.5, 0.5]], "relaxed_in": "r²SCAN+D4", "starting_structure": "a calculated one from the Materials Project"}, "values": {"longitudinal_sound_speed_of_a_polycrystal_in_km/s": 4.56, "shear_sound_speed_of_a_polycrystal_in_km/s": 1.98, "Debye_mean_of_the_sound_speeds_in_km/s": 2.11, "highest_sound_speed_in_any_direction_in_km/s": 5.16, "lowest_sound_speed_in_any_direction_in_km/s": 1.07, "acoustic_impedance_of_a_polycrystal_in_MRayl": 40.8, "Debye_temperature_from_the_elastic_constants_in_K": 263, "least_lattice_thermal_conductivity_at_300_K_by_Cahill's_model_in_W/(m_K)": 0.76, "lattice_thermal_conductivity_at_300_K_by_Slack's_formula_in_W/(m_K)": null}, "notes_on_the_results": {"notes": ["Sound, from the elastic constants by the DFT code's r²SCAN+D4: in a polycrystal 4.56 km/s lengthwise and 1.98 in shear, from a bulk modulus of 140 GPa, a shear modulus of 35.0 GPa and a density of 8.96 g/cm³. Its acoustic impedance is 40.8 MRayl.", "The three waves' speeds in km/s are 4.14, 2.88 and 2.88 along a. Over all directions they range from 1.07 to 5.16.", "Debye temperature: 263 K, from a mean speed of 2.11 km/s, which is over the single crystal's directions and weights the slowest waves most.", "Cahill's model gives 0.76 W/(m K) at 300 K for the conductivity that its lattice would have as a glass, which is roughly the least that it could have.", "In r²SCAN+D4 it is a metal, whose electrons carry and scatter heat, so Slack's estimate is left out.", "A scan of these strained cells with the program dftd4 found no sharp step in D4."]}, "run_times": {"this_calculation": ["r²SCAN+D4 relaxation in a fixed cell for the elastic constants, 2 runs (4 atoms, 17×17×17 k-mesh): 10 s (1 step) and 24 s (3 steps) on 16 vCPUs.", "r²SCAN+D4 relaxation in a fixed cell for the elastic constants (4 atoms, 17×17×17 k-mesh, 1 step): 6 s on 4 vCPUs (AMD EPYC).", "dftd4, D4 dispersion coefficients under strain (4 atoms): 2 s on 4 vCPUs (AMD EPYC).", "Together these used 9.6 vCPU-minutes."]}}